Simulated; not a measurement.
{"formula": "Zn2In", "space_group": "P6_3/mmc", "property": "relaxed structure and formation energy", "method": {"name": "r²SCAN", "program": "dft", "known_error": "On alloys and other crystals with few anions or none in our tests, it missed measured formation enthalpies by 0.05 eV per atom and volumes by 1.5% on average. Its competing phases and elements may have used any of our builds. Put on one zero, their energies agreed within 0.13 meV per atom in nine of ten, but about one magnetic run in fifty ended in another state."}, "notes": ["The hull is built from a list of measured and predicted phases of these elements, in the same method. Most of those were relaxed by a learned potential and then loosely by DFT, which in a few left the potential's cell as it was.", "The states at the Fermi level are averaged over about 0.1 eV.", "A label such as Zn1 counts that element's sites, in the structure's order.", "The formation energy is relative to hcp Zn and tetragonal In."], "values": {"formation_energy_eV_per_atom": 0.07, "energy_above_hull_meV_per_atom": 76, "cohesive_energy_eV_per_atom": 1.71, "band_gap_eV": 0.0, "states_at_fermi_level_per_eV_per_atom": 0.32, "unenhanced_sommerfeld_coefficient_mJ_per_K2_per_mol_of_atoms": 0.75, "density_g_per_cm3": 7.37, "volume_Å3_per_atom": 18.45, "magnetic_order": "none", "dimensions_of_bonding": 3, "is_polar": false, "nearest_neighbours_Å": {"Zn–Zn": 2.51, "Zn–In": 3.02}, "neighbours": {"Zn1": "6 Zn at 2.91 Å and 6 In at 3.02 Å [distorted icosahedron]", "Zn2": "6 Zn (2 at 2.51, 2 at 2.53 and 2 at 2.91 Å) and 4 In at 3.05 Å", "In": "9 Zn (3 at 3.02 and 6 at 3.05 Å) and 4 In (3 at 3.32 and 1 at 3.45 Å)"}, "lowest_mixture_of_other_formulas": [{"formula": "ZnIn2", "space_group": "Fm-3m", "share_of_atoms": 0.5, "formation_energy_eV_per_atom": -0.011, "structure_is_from": "Alexandria"}, {"formula": "Zn", "share_of_atoms": 0.5}], "energy_above_that_mixture_meV_per_atom": 76}, "structure": {"cell": {"a": 5.038, "c": 10.07}, "sites": [["Zn", "2a", 0, 0, 0], ["Zn", "6h", 0.1671, 0.3342, 0.25], ["In", "4f", "1/3", "2/3", 0.579]], "relaxed_in": "r²SCAN", "before_relaxation": {"source": "a calculated one from the Alexandria database", "space_group": "P6_3/mmc", "cell": {"a": 5.375, "c": 9.197}, "sites": [["Zn", "2a", 0, 0, 0], ["Zn", "6h", 0.1685, 0.337, 0.25], ["In", "4f", "1/3", "2/3", 0.5679]]}}, "notes_on_the_results": {"notes": ["DFT reaches this structure both by itself and after a learned potential has taken the relaxation's first steps. No distortion of lower symmetry was looked for, except any that an order of spins or orbitals brings, so the crystal may be unstable against one.", "Learned potentials relaxed some other structures of this formula and put them higher, and DFT didn't calculate them. The nearest is in space group P-62m, and is estimated to lie about 105 meV per atom higher.", "The relaxed crystal is itself among the listed phases, one from Alexandria.", "No lower state came from starting with parallel spins."]}, "run_times": {"relaxation_and_ground_state": ["The learned potential PET-MAD, first guess at the structure, which DFT may not use (12 atoms): 13 s on 4 vCPUs (AMD EPYC).", "r²SCAN single point, 6 runs (12 atoms): from 8 s (196 k-points, light settings) to 13 s (196 k-points, spin-polarised, light settings) on 4 vCPUs (AMD EPYC), summing to 67 s.", "r²SCAN relaxation, 5 runs (12 atoms): from 7 s (256 k-points, 2 steps) to 14 s (196 k-points, 14 steps) on 16 vCPUs (AMD EPYC), summing to 56 s.", "r²SCAN relaxation, 2 runs (12 atoms, 75 k-points): 7 s (5 steps) and 9 s (4 steps) on 4 vCPUs (AMD EPYC).", "r²SCAN single point with band energies (12 atoms, 256 k-points, bands at 108 k-points): 12 s on 16 vCPUs (AMD EPYC).", "Together these used 25 vCPU-minutes."]}}